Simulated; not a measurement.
{"formula": "Na2CuHgF8", "space_group": "P-1", "property": "effective masses", "method": {"name": "r²SCAN without spin–orbit coupling or phonons, as the bare bands' conductivity masses, averaged over each edge's carriers at 300 K", "program": "The DFT code and BoltzTraP2 26.3.1"}, "notes": ["A carrier's mass is the harmonic mean over directions.", "The distance to the next band is the least at one k-point, among the states within 0.1 eV of the edge.", "A density-of-states mass is that of one band with both spins which would hold as many carriers.", "Spin–orbit coupling on its heavy atoms can change the masses markedly.", "The moments are held in their order, which a real crystal may have lost at 300 K. Another order, even of nearly the same energy, can halve or double a heavy mass.", "Values are capped at 50 mₑ. A heavier mass is only rough, and the interpolation's noise can make it far too light.", "Coordinates of k are in the reciprocal axes of the conventional cell.", "The remaining notes are on the crystal's structure and ground state.", "r²SCAN can choose the wrong magnetic order, or give one to a crystal that really has none."], "caution": "Some of these results are doubtful; see the notes after them.", "structure": {"cell": {"a": 3.916, "b": 5.31, "c": 7.842, "alpha": 81.12, "beta": 87.17, "gamma": 80.89}, "sites": [["Na", "2i", 0.4941, 0.489, 0.7587], ["Cu", "1a", 0, 0, 0], ["Hg", "1b", 0, 0, 0.5], ["F", "2i", 0.0596, 0.2698, 0.2866], ["F", "2i", 0.0721, 0.1976, 0.8046], ["F", "2i", 0.3762, 0.7795, 0.9691], ["F", "2i", 0.4517, 0.7594, 0.4615]], "relaxed_in": "r²SCAN", "starting_structure": "a calculated one from the Alexandria database"}, "values": {"electron_mass_mₑ": 7.1, "electron_masses_by_direction_mₑ": {"at 19° from [10−1]": 2.8, "at 22° from [1−11]": 19, "at 19° from [111]": "over 50"}, "electron_density_of_states_mass_mₑ": 10, "effective_density_of_conduction_states_at_300_K_per_cm3": 8e+20, "conduction_bottom_at": "near k = (0.27, 0.56, 0.47)", "distance_to_the_next_conduction_band_of_its_spin_eV": 0.12, "distance_to_the_conduction_bottom_of_the_other_spin_eV": 0.2, "hole_mass_mₑ": 28, "hole_masses_by_direction_mₑ": {"at 9° from [1−10]": 15, "along [11−1]": 29, "at 15° from [111]": "over 50"}, "hole_density_of_states_mass_mₑ": 15, "effective_density_of_valence_states_at_300_K_per_cm3": 1.4e+21, "valence_top_at": "zone-boundary point k = (0.5, 0, 0.5)", "distance_to_the_next_valence_band_of_its_spin_eV": 0.78, "distance_to_the_valence_top_of_the_other_spin_eV": 0.79}, "ground_state": {"method": "r²SCAN", "program": "dft", "energy_above_hull_meV_per_atom": 36, "magnetic_order": "ferromagnetic", "kind_of_order_is_decided_in_this_method": false}, "notes_on_the_results": {"notes": ["Electrons, whose edge lies at a point near k = (0.27, 0.56, 0.47): 2.83 mₑ at 19° from [10−1], 19.3 at 22° from [1−11] and 63 at 19° from [111], with a harmonic mean of 7.12. Their density-of-states mass, that of one band with both spins which would hold as many carriers as all their valleys do, is 10.0 mₑ. At the edge's own wavevector, the next band of its spin lies 0.37 eV higher. Among the states within 0.1 eV of the edge, that vertical distance falls to about 0.12 eV. The other spin's edge lies about 0.20 eV higher.", "Holes, whose edge lies at the zone-boundary point k = (0.5, 0, 0.5): 14.9 mₑ at 9° from [1−10], 29.3 along [11−1] and 190 at 15° from [111], with a harmonic mean of 28.2. Their density-of-states mass, that of one band with both spins which would hold as many carriers as all their valleys do, is 14.8 mₑ. At the edge's own wavevector, the next band of its spin lies 0.87 eV lower. Among the states within 0.1 eV of the edge, that vertical distance falls to about 0.78 eV. The other spin's edge lies about 0.79 eV lower.", "The gap of these bands, 0.92 eV, is well under HSE06's, 2.26, so their edges may be other states than the real ones, or have other shapes.", "The remaining notes are on the crystal's structure and ground state.", "The magnetic order is undecided, since the lowest states are too close to rank with confidence.", "At its size, the gap in r²SCAN is typically 20 to 40% too narrow, by our tests, and can be under half the real one."], "on_the_method": {"known_error": "We have no test on magnets or on bands as narrow as its electrons' and holes', whose masses depend strongly on the functional, and whose real carriers often hop as small polarons."}}, "run_times": {"this_property": ["r²SCAN single point with band energies, 5 runs (12 atoms, 240 k-points, spin-polarised): from 12 s (bands at 309 k-points) to 36 s (bands at 320 k-points) on 16 vCPUs, summing to 1.8 min.", "BoltzTraP2, band interpolation and Boltzmann transport (12 atoms, 4 bands, 459 irreducible k-points): 7 s on 4 vCPUs (AMD EPYC).", "Together these used 30 vCPU-minutes."]}}